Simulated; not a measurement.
{"formula": "MnInCr2O6", "space_group": "P1", "property": "effective masses", "method": {"name": "r²SCAN+U without spin–orbit coupling or phonons, as the bare bands' conductivity masses, averaged over each edge's carriers at 300 K", "program": "The DFT code and BoltzTraP2 26.3.1"}, "notes": ["A carrier's mass is the harmonic mean over directions.", "The distance to the next band is the least at one k-point, among the states within 0.1 eV of the edge.", "Spin–orbit coupling on its heavy atoms can change the masses markedly.", "The moments are held in their order, which a real crystal may have lost at 300 K. Another order, even of nearly the same energy, can halve or double a heavy mass.", "Values are capped at 50 mₑ. A heavier mass is only rough, and the interpolation's noise can make it far too light.", "These masses can depend strongly on the U, and with the same U two codes differed by a quarter in one of our tests. Real carriers in such a crystal may hop as small polarons, which are left out.", "The remaining notes are on the crystal's structure and ground state.", "In our tests on oxides, the gap in r²SCAN with a U missed measured ones by 0.5 eV on average, and was about as often too wide as too narrow.", "r²SCAN+U can choose the wrong magnetic order, or give one to a crystal that really has none."], "caution": "Some of these results are doubtful; see the notes after them.", "structure": {"cell": {"a": 5.104, "b": 5.131, "c": 5.41, "alpha": 62.08, "beta": 63.43, "gamma": 61.38}, "sites": [["Mn", "1a", 0, 0, 0], ["In", "1a", 0.491, 0.4871, 0.5351], ["Cr", "1a", 0.2044, 0.2034, 0.3921], ["Cr", "1a", 0.6962, 0.6982, 0.908], ["O", "1a", 0.0674, 0.4019, 0.7084], ["O", "1a", 0.2999, 0.9269, 0.1764], ["O", "1a", 0.4313, 0.8316, 0.6691], ["O", "1a", 0.5749, 0.3242, 0.1839], ["O", "1a", 0.8312, 0.0683, 0.6983], ["O", "1a", 0.9254, 0.5991, 0.182]], "relaxed_in": "r²SCAN+U (U = 1.7 eV on Mn and 1 eV on Cr)", "starting_structure": "a calculated one from the Alexandria database"}, "values": {"electron_mass_mₑ": 5.9, "electron_masses_by_direction_mₑ": {"at 2° from [01−1]": 2.4, "at 6° from a": 19, "at 8° from [1−1−1]": 31}, "electron_density_of_states_mass_mₑ": 7.1, "effective_density_of_conduction_states_at_300_K_per_cm3": 4.7e+20, "distance_to_the_next_conduction_band_of_its_spin_eV": 1.45, "hole_mass_mₑ": 6.4, "hole_masses_by_direction_mₑ": {"at 12° from [10−1]": 2.5, "at 20° from [1−11]": 17, "at 15° from [110]": "over 50"}, "hole_density_of_states_mass_mₑ": 8.6, "effective_density_of_valence_states_at_300_K_per_cm3": 6.3e+20, "distance_to_the_next_valence_band_of_its_spin_eV": 0.44}, "ground_state": {"method": "r²SCAN+U", "program": "dft", "energy_above_hull_meV_per_atom": 69, "magnetic_order": "antiferromagnetic"}, "notes_on_the_results": {"notes": ["Holes: 2.54 mₑ at 12° from [10−1], 16.9 at 20° from [1−11] and 73 at 15° from [110], with a harmonic mean of 6.43. Their density-of-states mass, with all bands and valleys, is 8.58 mₑ. At the edge's own wavevector, the next band of its spin lies 0.50 eV lower. Among the states within 0.1 eV of the edge, that vertical distance falls to about 0.44 eV.", "The gap of these bands, 1.10 eV, is well under HSE06's, 2.60, but HSE06 can overstate the gaps of such compounds, so either may be the nearer.", "The magnetic cell is twice as large as the crystal's primitive cell. That folds the bands, so the next band can be the same one, brought from another wavevector."], "on_the_method": {"known_error": "We have no test on magnets or on bands as narrow as its electrons' and holes', whose masses depend strongly on the functional and the U, and whose real carriers often hop as small polarons."}}, "run_times": {"this_property": ["r²SCAN+U single point with band energies, 4 runs (20 atoms, 192 k-points, spin-polarised): from 47 s (bands at 132 k-points) to 1.8 min (bands at 320 k-points) on 16 vCPUs (AMD EPYC), summing to 6.0 min.", "BoltzTraP2, band interpolation and Boltzmann transport (20 atoms, 4 bands, 390 irreducible k-points): 5 s on 4 vCPUs (AMD EPYC).", "Together these used 96 vCPU-minutes."]}}